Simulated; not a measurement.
{"formula": "Sr4Pd2Bi5", "space_group": "P2/m", "property": "electric field gradients and quadrupole couplings", "method": {"name": "r²SCAN+rVV10", "program": "our DFT code", "known_error": "In our tests on 74 crystals, 83 quadrupole couplings of various elements lay typically 10% from the measured ones, and within 25% four times in five, though small ones can be far off."}, "notes": ["The gradients are for atoms at rest. Vzz is the tensor's principal value of largest size. A coupling is the size of eQVzz/h, for the isotope's tabulated quadrupole moment Q (Stone, IAEA, INDC(NDS)-0833, 2021, and for Bi arXiv:2503.19488). A site's number counts its element's sites in the structure's order. The gradients are calculated with harder PAW data than usual, which can change the gradients at elements other than Bi by about a tenth.", "Spin–orbit coupling is left out, which can move the gradients at and beside Bi. In our tests it moved some heavy elements' by next to nothing, and Bi's in Bi₂Se₃ by over half.", "The gradient at Pd is what is left of large parts that cancel. In our repeats of gradients over 0.3 × 10²¹ V/m² that passed our other checks, our DFT code's and VASP's sizes differed by over a quarter at 3 of 36 sites of Pd and 12 of 55 of Pt."], "caution": "Some of these results are doubtful; see the notes after them.", "values": {"sites": {"Sr1": {"Vzz_1e21_V_per_m2": -3.62, "asymmetry": 0.55, "isotope": "87Sr", "quadrupole_coupling_size_MHz": 26.7, "highest_NQR_line_MHz": 4.34}, "Sr2": {"Vzz_1e21_V_per_m2": -1.8, "asymmetry": 0.46, "isotope": "87Sr", "quadrupole_coupling_size_MHz": 13.3, "highest_NQR_line_MHz": 2.18}, "Pd": {"Vzz_1e21_V_per_m2": 8.88, "asymmetry": 0.2, "isotope": "105Pd", "quadrupole_coupling_size_MHz": 142, "highest_NQR_line_MHz": 42.2}, "Bi1": {"Vzz_1e21_V_per_m2": -91.3, "asymmetry": 0.96, "Vzz_axis": "along b", "isotope": "209Bi", "quadrupole_coupling_size_MHz": 932, "highest_NQR_line_MHz": 143}, "Bi2": {"Vzz_1e21_V_per_m2": 73.5, "asymmetry": 0.66, "Vzz_axis": "along c", "isotope": "209Bi", "quadrupole_coupling_size_MHz": 750, "highest_NQR_line_MHz": 120}, "Bi3": {"Vzz_1e21_V_per_m2": 62.3, "asymmetry": 0.95, "Vzz_axis": "at 84° to its shortest bond (to Pd)", "isotope": "209Bi", "quadrupole_coupling_size_MHz": 636, "highest_NQR_line_MHz": 97.9}}}, "structure": {"cell": {"a": 7.839, "b": 4.672, "c": 9.407, "beta": 91.42}, "sites": [["Sr", "2m", 0.2597, 0, 0.5949], ["Sr", "2m", 0.2817, 0, 0.1349], ["Pd", "2n", 0.4221, 0.5, 0.3696], ["Bi", "1b", 0, 0.5, 0], ["Bi", "2n", 0.0767, 0.5, 0.3438], ["Bi", "2n", 0.3788, 0.5, 0.8641]], "relaxed_in": "r²SCAN+rVV10", "starting_structure": "a calculated one from the Alexandria database"}, "ground_state": {"method": "r²SCAN+rVV10", "program": "our DFT code", "energy_above_hull_meV_per_atom": 82, "magnetic_order": "none"}, "notes_on_the_results": {"notes": ["By Löwdin's projections, Bi1's p orbital along the axis of Vzz holds 1.40 electrons, and the two across it 0.96 each on average; Bi2's p orbital along the axis of Vzz holds 0.95 electrons, and the two across it 1.29 each on average; Bi3's p orbital along the axis of Vzz holds 0.98 electrons, and the two across it 1.26 each on average. These counts move charge from anions to cations, so they compare only between sites with like neighbours, and to about 0.03 electron. In our tests such counts followed large changes of a gradient, but not always those of about 10%.", "At Sr1, Sr2 and Pd, a coarser mesh of k-points may change the gradient by up to a quarter, or by 0.04 × 10²¹ V/m² where it is small.", "Where the asymmetry is near 1, Vzz's sign and axis say little."]}, "run_times": {"this_property": ["Our DFT code, r²SCAN+rVV10 single point with electric field gradients, 2 runs (11 atoms, 800 eV cutoff): 47 s (256 k-points) and 1.8 min (540 k-points) on 16 vCPUs (AMD EPYC).", "Our DFT code, r²SCAN+rVV10 single point (11 atoms, 256 k-points): 25 s on 16 vCPUs (AMD EPYC).", "Together these used 48 vCPU-minutes."]}}